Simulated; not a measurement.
{"step": "Ti(NH3)Cp2* → Ti(NH3)(Cp)* + (Cp)*", "abbreviations": {"Cp": "cyclopentadienyl, C5H5"}, "face": "TiN(100)", "about": "Part of a network of reactions for the thermal atomic layer deposition of TiN on itself. The slab was cut from the crystal at rev-vdW-DF2's lattice (a = 4.230 Å), and is 6.4 Å thick, with its lowest 50% of atoms held and N and Ti outermost. In rev-vdW-DF2 it had the lowest surface energy of 6 endings with the film's own formula, of 6 low-index faces that aren't polar, each in its smallest cell. In rev-vdW-DF2's tests of this slab with Cl, CO and an adatom, a finer k-mesh than the energies' moved an energy of adsorption by up to 0.03 eV (1.4%), a wider cell (where the site was the same) by 0.010 eV (0.5%), and more held layers by 0.12 eV (6.2%), where the percentages are of those energies' mean size. Its low work function can bring the program's warning of density in the vacuum, but 7.5 Å more vacuum moved the energies of NH₃, NH₂ and Br by under 0.001 eV (0.1% of their binding). Vibrations are taken on a rigid slab, so by the reduced mass the stretch of a bond to one of its N, other than H's, can be a quarter or more too low.", "method": "Plane-wave PAW DFT in our DFT code. rev-vdW-DF2 made the structures and vibrations, from starts that learned potentials proposed, and r²SCAN+rVV10, optB88-vdW and RPBE are single points on those structures. optB88-vdW is close kin to rev-vdW-DF2, so their agreement shows little, and RPBE has no dispersion, so it binds large fragments too weakly. A star marks what is adsorbed. Each fragment is alone in its cell on a clean face, where a film that grows is crowded and rough. Energies are electronic, with no zero-point energy unless they say so. The slab is Ti60N60, with its lowest 60 atoms held, in a cell of 1.34 nm² by 27.5 Å, with a dipole correction. Its k-mesh is 2×2 shifted for structures and 2×2 shifted for energies, which are extrapolated from a Gaussian smearing of 0.2 eV. Each energy had a search for lower electronic states. rev-vdW-DF2's also tested for a magnet, and the other methods have spin only where it found one. Wavenumbers are with the slab held still, so by the reduced mass the stretch of a bond to one of its atoms is too low, by up to about half where that atom is much the lighter. Reactants and products are each at their lowest found, and apart, from runs that aren't among those timed here. Atoms count as bonded within 1.22 times the sum of their covalent radii plus 0.1 Å, and hollows of different stacking aren't told apart.", "search": "The learned potential PET-MAD began 32 scans, and refined the lowest. Another learned potential climbed from 32 copies of the lowest tops. DFT tried 1 of the lowest paths, and a lower one may exist. Moves between sites and conformers are taken to be faster than the step. One calculator jumped between all these structures, which is the likely cause of any warning on its trajectory's energy.", "known_errors": ["Against 15 barriers of small molecules on Ru, Rh, Ir and NiAl, derived from measurements (three are those of functionals that match molecular beams, one of them RPBE), the mean absolute error was 0.41 eV (46% of the mean size) in rev-vdW-DF2, 0.50 (55%) in r²SCAN+rVV10, 0.35 (39%) in optB88-vdW and 0.16 (18%) in RPBE. On average rev-vdW-DF2 put the 7 from the gas 0.56 eV (77%) too low, the 5 splittings on the surface 0.29 eV (31%) too low and the 3 recombinations 0.28 eV (22%) too high. In rev-vdW-DF2, 29 differences between them of over 0.2 eV (0.87 on average) were 58% off, and 86% had the right sign. So rev-vdW-DF2 missed our pass mark (0.2 eV and 25%, with differences under 50% off and 85% right in sign). RPBE met it. Trends between faces are barely tested. No measured case had a halogen, a precursor or a large ligand, or was on Mo or a silicide.", "In all 26 whole reactions that were checked against tabulated enthalpies (of metal halides, carbonyls and RuO₄), all four methods put the way from the gaseous precursor to the film too far uphill, by a mean 1.6 to 1.9 eV a molecule (47% to 57% of the mean size). Their spread doesn't show this error, and how it's shared among the steps is unknown.", "A random 162 steps were searched again on PET-MAD alone, about three times as hard and from another seed. In rev-vdW-DF2 its top was over 0.1 eV lower (about 14% of a typical barrier) in 24, and that much higher in 11. Only 10 of the lower ones were converged saddles that lead to the products, and those were at most 0.5 eV lower.", "As a test of the program alone, VASP made r²SCAN+rVV10 single points on the same structures for 1099 steps of smaller fragments without spin. Its barriers differed from our DFT code's by a mean 0.004 eV (0.6% of their mean size), and by at most 0.03."], "outcome": "The top is a saddle that was converged on DFT's forces, with a negative curvature along its mode. DFT relaxations from its two sides gave the structures before and after it. Those could stop at 0.05 eV/Å, so either may be a shelf and no true minimum. It's the highest point of a path of several stages, not all of which DFT followed.", "top_above_the_reactants_eV": {"rev-vdW-DF2": 0.41, "r²SCAN+rVV10": 0.46, "optB88-vdW": 0.38, "RPBE": 0.24, "range": "0.22 eV, 59% of their mean size (0.08 eV without RPBE)"}, "reaction_energy_eV": {"rev-vdW-DF2": -0.02, "r²SCAN+rVV10": 0.03, "optB88-vdW": -0.01, "RPBE": -0.12, "range": "0.15 eV, of values near zero (0.05 eV without RPBE)", "signs": "too near zero to tell"}, "rates": {"about": "By transition-state theory, at kT/h over the highest in free energy of the top and the two sides, with no tunnelling, diffusion or count of equivalent paths. Where two fragments meet, a constant is per site, and is to be multiplied by both coverages. The adsorbate's atoms vibrate harmonically on a rigid slab, with imaginary modes and those under 50 cm⁻¹ raised to that, which understates the entropy of what is loosely bound.", "°C": [200, 300, 400], "forward": {"rev-vdW-DF2_zero_point_change_to_the_top_eV": -0.02, "rev-vdW-DF2_prefactor_over_the_top_at_300_°C_per_s": "1.3e+13", "log10_rate_constant_per_s": {"rev-vdW-DF2": [9.0, 9.7, 10.3], "r²SCAN+rVV10": [8.5, 9.3, 9.9], "optB88-vdW": [9.3, 10.0, 10.5], "RPBE": [10.7, 11.2, 11.5], "range": [2.2, 1.9, 1.6], "range_without_RPBE": [0.8, 0.7, 0.6]}}, "backward": {"rev-vdW-DF2_zero_point_change_to_the_top_eV": 0.01, "rev-vdW-DF2_prefactor_over_the_top_at_300_°C_per_s": "9.3e+11", "log10_rate_constant_per_s": {"rev-vdW-DF2": [7.3, 8.1, 8.7], "r²SCAN+rVV10": [7.3, 8.1, 8.7], "optB88-vdW": [7.7, 8.5, 9.0], "RPBE": [8.0, 8.7, 9.2], "range": [0.7, 0.6, 0.5], "range_without_RPBE": [0.4, 0.4, 0.3]}}}, "in_rev-vdW-DF2": {"apart": {"Ti(NH3)Cp2*": "Ti to 1 N and 4 Ti; C to 1 Ti (×2); H to 1 Ti", "Ti(NH3)(Cp)*": "Ti to 1 N and 4 Ti", "(Cp)*": "C to 1 Ti"}, "along_the_path": {"before": {"eV_against_the_top_on_the_structures_mesh": -0.42, "parting_Ti1–C6_Å": 2.54, "bonded": "Ti to 1 N and 4 Ti; C to 1 Ti (×2)"}, "top": {"eV_against_the_top_on_the_structures_mesh": 0.0, "parting_Ti1–C6_Å": 3.75, "bonded": "Ti to 1 N and 4 Ti; C to 1 Ti (×2)"}, "after": {"eV_against_the_top_on_the_structures_mesh": -0.06, "parting_Ti1–C6_Å": 4.14, "bonded": "Ti to 1 N and 4 Ti; C to 1 Ti (×2); N to 1 Ti"}}, "at_the_top": {"bonds_to_the_slab_Å": {"Ti1–N(s)": [1.95], "Ti1–Ti(s)": [2.96, 2.99, 2.99, 3.0], "C2–Ti(s)": [2.56], "C18–Ti(s)": [2.58]}, "own_bonds_Å": {"C2–C4": 1.42, "C4–C6": 1.41, "C6–C8": 1.42, "C2–C10": 1.44, "C8–C10": 1.41, "Ti1–C12": 2.42, "Ti1–C14": 2.44, "C12–C14": 1.42, "Ti1–C16": 2.33, "C14–C16": 1.41, "Ti1–C18": 2.25, "C16–C18": 1.44, "Ti1–C20": 2.31, "C12–C20": 1.42, "C18–C20": 1.44, "Ti1–N22": 2.25}, "bader_charge_e": -0.08, "bader_charges_e": {"Ti1": 1.26, "C2": -0.2, "C4": -0.07, "C6": -0.1, "C8": -0.09, "C10": -0.15, "C12": -0.14, "C14": -0.12, "C16": -0.16, "C18": -0.3, "C20": -0.17, "N22": -1.16}, "work_function_eV": {"clean": 3.18, "with_it": 3.38}, "d_band_centre_of_the_bonded_atoms_when_clean_eV": 0.79, "largest_move_of_a_slab_atom_Å": 0.12, "wavenumbers_cm-1": "119i 50 55 81 92 95 112 118 130 147 151 165 186 214 236 282 332 362 374 557 586 588 597 600 621 659 692 710 737 748 779 800 804 813 821 835 843 882 895 971 973 985 1010 1033 1041 1049 1055 1099 1122 1224 1225 1231 1314 1331 1348 1353 1402 1413 1415 1429 1523 1564 2970 3029 3084 3099 3107 3111 3117 3140 3148 3155 3162 3321 3401", "structure_Å": "Ti1 0.00 0.00 1.95; C2 4.80 0.28 2.43; H3 5.68 -0.29 2.13; C4 3.77 -0.24 3.26; H5 3.57 -1.30 3.42; C6 3.11 0.84 3.87; H7 2.32 0.76 4.62; C8 3.70 2.05 3.42; H9 3.45 3.06 3.75; C10 4.74 1.72 2.53; H11 5.52 2.42 2.22; C12 -0.98 -0.23 4.15; H13 -1.18 0.62 4.80; C14 0.19 -1.02 4.15; H15 1.05 -0.88 4.80; C16 0.09 -2.00 3.14; H17 0.81 -2.79 2.92; C18 -1.19 -1.83 2.51; H19 -1.71 -2.61 1.93; C20 -1.85 -0.71 3.14; H21 -2.86 -0.37 2.93; N22 0.66 2.08 2.50; H23 1.11 1.93 3.41; H24 1.32 2.72 2.01; H25 -0.22 2.60 2.60; Ti(s) -1.91 1.09 -0.09; Ti(s) -1.14 -1.89 -0.07; Ti(s) 1.86 -1.17 -0.08; Ti(s) 1.08 1.81 -0.14; N(s) -0.02 -0.03 0.00; Ti(s) 4.69 -0.37 -0.05"}}, "notes": ["Whatever has over nine atoms other than H is in a wider cell than the rest. Each energy is taken against its own cell's clean slab."], "run_times": ["a search for a fragment's poses with the learned potential PET-MAD (145 atoms): 831 s on 16 vCPUs (AMD EPYC).", "a search for a step's saddles with the learned potential PET-MAD (145 atoms): 3,908 s on 16 vCPUs (AMD EPYC).", "rev-vdW-DF2 search for a saddle and its ends in our DFT code, with the learned potential PET-MAD choosing the steps (145 atoms): 7,473 s on 16 vCPUs (Intel Xeon).", "rev-vdW-DF2 relaxation of a slab in our DFT code (120 atoms): 53 s on 16 vCPUs (AMD EPYC).", "rev-vdW-DF2 single point on a slab in our DFT code, with a search for lower electronic states, 3 runs (120 to 145 atoms): 42 to 694 s each on 16 vCPUs (AMD EPYC).", "r²SCAN+rVV10 single point on a slab in our DFT code, with a search for lower electronic states, 2 runs (120 to 145 atoms): 291 to 413 s each on 16 vCPUs (AMD EPYC, Intel Xeon).", "optB88-vdW single point on a slab in our DFT code, with a search for lower electronic states, 2 runs (120 to 145 atoms): 58 to 178 s each on 16 vCPUs (AMD EPYC, Intel Xeon).", "RPBE single point on a slab in our DFT code, with a search for lower electronic states, 2 runs (120 to 145 atoms): 42 to 211 s each on 16 vCPUs (AMD EPYC, Intel Xeon).", "searches for saddles and their ends with a learned potential, and not DFT (145 atoms): 12 s on one shared H100.", "rev-vdW-DF2 force constants of an adsorbate by finite differences in our DFT code, 5 runs (145 atoms): 1,520 to 3,964 s each on 16 vCPUs (AMD EPYC, Intel Xeon)."]}